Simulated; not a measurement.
{"material": "amorphous Ga₀.₆Sc₀.₄O₁.₅ on GaN", "family": "amorphous insulators on GaN and silicon carbide", "design": {"channel": "GaN", "host": "Ga", "guest": "Sc", "share": 0.4, "nitrogen": 0}, "what": "one periodic stack of amorphous Ga₀.₆Sc₀.₄O₁.₅ and GaN(0001), with two interfaces", "formula": "Ga150Sc20H18N120O84", "method": "Quenched from the melt with the learned potential PET-MAD, and partly relaxed in r²SCAN with the channel's inner planes held. The barriers use this stack's line-up, HSE06 edges for the channel, and dielectric-dependent PBE0 edges for the vibrating glass. The channel is two mirrored halves, whose backs are capped with hydrogen and face each other across a gap.", "check_against_measurements": {"summary": "Barriers for holes were compared with 18 photoemission values from three groups, mostly of simple oxides on GaN. A change of insulator within one group's values was 0.63 eV off, against 1.03 eV for predicting no change, but among the metal oxides alone it was hardly better than predicting no change. Barriers for electrons failed the same check (1.6 eV off, no better than no change), and oxynitrides, the interface's own dipole and the other properties are unchecked.", "properties": {"barrier for holes": {"bar": "missed, with an error in a change of 0.63 eV, where 0.5 was allowed and predicting no change gives 1.03", "least_change_taken_as_resolved": "0.65 eV"}}, "failed": {"barrier for electrons": "an error in a change of 1.63 eV, against a bar of 0.50 and 1.60 for predicting no change"}}, "known_limit": "Against 12 measured cases on GaN and SiC, ten of this method's conduction edges were within about 0.8 eV, as often high as low. MgO's was about 3 eV too low, and that of an oxide of Al and Ti 1.5 eV too high. So a change in the barrier for electrons between insulators was no better than predicting none.", "caveats": ["By our own rule, a cell is partly crystallised if its cations' strongest Bragg peak is over half a perfect crystal's. Glassy ones have 0.15 to 0.4 of it, and some lie between.", "The hybrid's gaps of these glasses can miss those of real films by about 2 eV either way. Silica's is 9.9 eV against a measured 8.9 (Afanas'ev and Stesmans, 2000), and MgO's barriers on GaN are 2.3 eV for holes and 0.1 for electrons, against a measured 1.2 and 2.8 (Supardan and colleagues, 2019)."], "against_photoemission": "This very pair wasn't compared. In the check's Ga₂O₃ on GaN, the insulator's conduction edge over the channel's valence edge is 0.38 eV below one group's measured value, and the barrier for holes is within 0.1 eV of one group's measured value. This design may miss by another amount.", "quench_ps": 14.1, "partly_crystallised": false, "strongest_bragg_peak_of_the_cations": 0.255, "barriers_ev": {"electrons": 1.01, "holes": 1.186}, "r2scan_gap_at_one_k_point_ev": 2.407, "largest_force_left_ev_angstrom": 0.042, "structure_from_learned_potential": {"lattice_angstrom": [[9.567, 5.524, 0.0], [-9.567, 5.524, 0.0], [0.0, 0.0, 46.305]], "sites_fractional": [["Ga", 0.0001, 0.497, 0.6051], ["Ga", 0.1664, 0.8319, 0.6057], ["Ga", 0.0014, 0.9985, 0.6062], ["Ga", 0.1673, 0.3314, 0.6049], ["Ga", 0.3374, 0.6658, 0.6068], ["Ga", 0.3348, 0.1653, 0.6038], ["Ga", 0.5002, 0.4958, 0.6057], ["Ga", 0.6688, 0.8313, 0.6056], ["Ga", 0.4985, 0.9975, 0.6059], ["Ga", 0.6674, 0.3321, 0.605], ["Ga", 0.8346, 0.6637, 0.6054], ["Ga", 0.8365, 0.1654, 0.6067], ["N", 0.1698, 0.6657, 0.593], ["N", 0.3335, 0.9977, 0.5914], ["N", 0.1671, 0.1646, 0.5917], ["N", 0.3348, 0.4989, 0.5922], ["N", 0.5018, 0.8327, 0.5923], ["N", 0.5005, 0.3315, 0.5911], ["N", 0.6666, 0.6629, 0.5921], ["N", 0.8352, 0.9984, 0.5921], ["N", 0.6675, 0.1634, 0.5931], ["N", 0.8343, 0.4982, 0.5912], ["N", 0.9998, 0.8317, 0.5919], ["N", 0.0011, 0.3311, 0.5915], ["Ga", 0.1673, 0.6665, 0.5503], ["Ga", 0.3334, 0.9995, 0.5495], ["Ga", 0.1663, 0.1662, 0.5496], ["Ga", 0.3337, 0.5002, 0.55], ["Ga", 0.5002, 0.8332, 0.5501], ["Ga", 0.5003, 0.3335, 0.5494], ["Ga", 0.6668, 0.6661, 0.55], ["Ga", 0.8338, 0.0, 0.5501], ["Ga", 0.667, 0.1661, 0.5503], ["Ga", 0.8335, 0.5, 0.5495], ["Ga", 0.9999, 0.8334, 0.5499], ["Ga", 0.9999, 0.3328, 0.5497], ["N", 0.0, 0.5, 0.536], ["N", 0.1667, 0.8333, 0.536], ["N", 0.0, 0.0, 0.536], ["N", 0.1667, 0.3333, 0.536], ["N", 0.3333, 0.6667, 0.536], ["N", 0.3333, 0.1667, 0.536], ["N", 0.5, 0.5, 0.536], ["N", 0.6667, 0.8333, 0.536], ["N", 0.5, 0.0, 0.536], ["N", 0.6667, 0.3333, 0.536], ["N", 0.8333, 0.6667, 0.536], ["N", 0.8333, 0.1667, 0.536], ["Ga", 0.0, 0.5, 0.4938], ["Ga", 0.1667, 0.8333, 0.4938], ["Ga", 0.0, 0.0, 0.4938], ["Ga", 0.1667, 0.3333, 0.4938], ["Ga", 0.3333, 0.6667, 0.4938], ["Ga", 0.3333, 0.1667, 0.4938], ["Ga", 0.5, 0.5, 0.4938], ["Ga", 0.6667, 0.8333, 0.4938], ["Ga", 0.5, 0.0, 0.4938], ["Ga", 0.6667, 0.3333, 0.4938], ["Ga", 0.8333, 0.6667, 0.4938], ["Ga", 0.8333, 0.1667, 0.4938], ["N", 0.1667, 0.6667, 0.4799], ["N", 0.3333, 1.0, 0.4799], ["N", 0.1667, 0.1667, 0.4799], ["N", 0.3333, 0.5, 0.4799], ["N", 0.5, 0.8333, 0.4799], ["N", 0.5, 0.3333, 0.4799], ["N", 0.6667, 0.6667, 0.4799], ["N", 0.8333, 1.0, 0.4799], ["N", 0.6667, 0.1667, 0.4799], ["N", 0.8333, 0.5, 0.4799], ["N", 0.0, 0.8333, 0.4799], ["N", 1.0, 0.3333, 0.4799], ["Ga", 0.1667, 0.6667, 0.4377], ["Ga", 0.3333, 1.0, 0.4377], ["Ga", 0.1667, 0.1667, 0.4377], ["Ga", 0.3333, 0.5, 0.4377], ["Ga", 0.5, 0.8333, 0.4377], ["Ga", 0.5, 0.3333, 0.4377], ["Ga", 0.6667, 0.6667, 0.4377], ["Ga", 0.8333, 1.0, 0.4377], ["Ga", 0.6667, 0.1667, 0.4377], ["Ga", 0.8333, 0.5, 0.4377], ["Ga", 0.0, 0.8333, 0.4377], ["Ga", 1.0, 0.3333, 0.4377], ["N", 0.0, 0.5, 0.4238], ["N", 0.1667, 0.8333, 0.4238], ["N", 0.0, 0.0, 0.4238], ["N", 0.1667, 0.3333, 0.4238], ["N", 0.3333, 0.6667, 0.4238], ["N", 0.3333, 0.1667, 0.4238], ["N", 0.5, 0.5, 0.4238], ["N", 0.6667, 0.8333, 0.4238], ["N", 0.5, 0.0, 0.4238], ["N", 0.6667, 0.3333, 0.4238], ["N", 0.8333, 0.6667, 0.4238], ["N", 0.8333, 0.1667, 0.4238], ["Ga", 0.0, 0.5, 0.3816], ["Ga", 0.1667, 0.8333, 0.3816], ["Ga", 0.0, 0.0, 0.3816], ["Ga", 0.1667, 0.3333, 0.3816], ["Ga", 0.3333, 0.6667, 0.3816], ["Ga", 0.3333, 0.1667, 0.3816], ["Ga", 0.5, 0.5, 0.3816], ["Ga", 0.6667, 0.8333, 0.3816], ["Ga", 0.5, 0.0, 0.3816], ["Ga", 0.6667, 0.3333, 0.3816], ["Ga", 0.8333, 0.6667, 0.3816], ["Ga", 0.8333, 0.1667, 0.3816], ["N", 0.1667, 0.6667, 0.3678], ["N", 0.3333, 1.0, 0.3678], ["N", 0.1667, 0.1667, 0.3678], ["N", 0.3333, 0.5, 0.3678], ["N", 0.5, 0.8333, 0.3678], ["N", 0.5, 0.3333, 0.3678], ["N", 0.6667, 0.6667, 0.3678], ["N", 0.8333, 1.0, 0.3678], ["N", 0.6667, 0.1667, 0.3678], ["N", 0.8333, 0.5, 0.3678], ["N", 0.0, 0.8333, 0.3678], ["N", 1.0, 0.3333, 0.3678], ["H", 0.3333, 1.0, 0.3457], ["H", 0.1667, 0.1667, 0.3457], ["H", 0.3333, 0.5, 0.3457], ["H", 0.5, 0.8333, 0.3457], ["H", 0.6667, 0.6667, 0.3457], ["H", 0.6667, 0.1667, 0.3457], ["H", 0.8333, 0.5, 0.3457], ["H", 0.0, 0.8333, 0.3457], ["H", 1.0, 0.3333, 0.3457], ["Ga", 0.003, 0.4973, 0.0017], ["Ga", 0.1666, 0.8296, 0.9999], ["Ga", 0.9999, 0.9962, 0.9995], ["Ga", 0.1696, 0.3327, 0.0014], ["Ga", 0.3378, 0.6662, 0.9994], ["Ga", 0.3369, 0.1686, 0.9996], ["Ga", 0.5, 0.4954, 0.0004], ["Ga", 0.6703, 0.8323, 0.0], ["Ga", 0.5048, 0.9989, 0.9993], ["Ga", 0.6673, 0.3296, 0.0001], ["Ga", 0.8409, 0.6671, 0.0005], ["Ga", 0.8358, 0.1651, 0.0019], ["N", 0.1706, 0.6656, 0.0138], ["N", 0.3357, 0.999, 0.0123], ["N", 0.1675, 0.1639, 0.0135], ["N", 0.336, 0.4998, 0.0141], ["N", 0.504, 0.8332, 0.0139], ["N", 0.5011, 0.3313, 0.0146], ["N", 0.6696, 0.6638, 0.013], ["N", 0.8355, 0.9977, 0.0143], ["N", 0.6682, 0.1648, 0.0143], ["N", 0.835, 0.4973, 0.0139], ["N", 0.0037, 0.8323, 0.0147], ["N", 0.0029, 0.3315, 0.0148], ["Ga", 0.1678, 0.667, 0.056], ["Ga", 0.3338, 1.0, 0.0553], ["Ga", 0.1668, 0.1659, 0.0558], ["Ga", 0.3339, 0.5004, 0.0561], ["Ga", 0.5007, 0.8335, 0.0558], ["Ga", 0.5, 0.333, 0.0562], ["Ga", 0.6671, 0.6663, 0.0557], ["Ga", 0.8338, 0.9993, 0.0562], ["Ga", 0.6664, 0.1663, 0.0562], ["Ga", 0.8332, 0.4996, 0.0561], ["Ga", 0.0007, 0.8334, 0.0563], ["Ga", 0.0005, 0.3332, 0.0566], ["N", 0.0, 0.5, 0.0699], ["N", 0.1667, 0.8333, 0.0699], ["N", 0.0, 0.0, 0.0699], ["N", 0.1667, 0.3333, 0.0699], ["N", 0.3333, 0.6667, 0.0699], ["N", 0.3333, 0.1667, 0.0699], ["N", 0.5, 0.5, 0.0699], ["N", 0.6667, 0.8333, 0.0699], ["N", 0.5, 0.0, 0.0699], ["N", 0.6667, 0.3333, 0.0699], ["N", 0.8333, 0.6667, 0.0699], ["N", 0.8333, 0.1667, 0.0699], ["Ga", 0.0, 0.5, 0.1122], ["Ga", 0.1667, 0.8333, 0.1122], ["Ga", 0.0, 0.0, 0.1122], ["Ga", 0.1667, 0.3333, 0.1122], ["Ga", 0.3333, 0.6667, 0.1122], ["Ga", 0.3333, 0.1667, 0.1122], ["Ga", 0.5, 0.5, 0.1122], ["Ga", 0.6667, 0.8333, 0.1122], ["Ga", 0.5, 0.0, 0.1122], ["Ga", 0.6667, 0.3333, 0.1122], ["Ga", 0.8333, 0.6667, 0.1122], ["Ga", 0.8333, 0.1667, 0.1122], ["N", 0.1667, 0.6667, 0.126], ["N", 0.3333, 1.0, 0.126], ["N", 0.1667, 0.1667, 0.126], ["N", 0.3333, 0.5, 0.126], ["N", 0.5, 0.8333, 0.126], ["N", 0.5, 0.3333, 0.126], ["N", 0.6667, 0.6667, 0.126], ["N", 0.8333, 1.0, 0.126], ["N", 0.6667, 0.1667, 0.126], ["N", 0.8333, 0.5, 0.126], ["N", 0.0, 0.8333, 0.126], ["N", 1.0, 0.3333, 0.126], ["Ga", 0.1667, 0.6667, 0.1683], ["Ga", 0.3333, 1.0, 0.1683], ["Ga", 0.1667, 0.1667, 0.1683], ["Ga", 0.3333, 0.5, 0.1683], ["Ga", 0.5, 0.8333, 0.1683], ["Ga", 0.5, 0.3333, 0.1683], ["Ga", 0.6667, 0.6667, 0.1683], ["Ga", 0.8333, 1.0, 0.1683], ["Ga", 0.6667, 0.1667, 0.1683], ["Ga", 0.8333, 0.5, 0.1683], ["Ga", 0.0, 0.8333, 0.1683], ["Ga", 1.0, 0.3333, 0.1683], ["N", 0.0, 0.5, 0.1821], ["N", 0.1667, 0.8333, 0.1821], ["N", 0.0, 0.0, 0.1821], ["N", 0.1667, 0.3333, 0.1821], ["N", 0.3333, 0.6667, 0.1821], ["N", 0.3333, 0.1667, 0.1821], ["N", 0.5, 0.5, 0.1821], ["N", 0.6667, 0.8333, 0.1821], ["N", 0.5, 0.0, 0.1821], ["N", 0.6667, 0.3333, 0.1821], ["N", 0.8333, 0.6667, 0.1821], ["N", 0.8333, 0.1667, 0.1821], ["Ga", 0.0, 0.5, 0.2244], ["Ga", 0.1667, 0.8333, 0.2244], ["Ga", 0.0, 0.0, 0.2244], ["Ga", 0.1667, 0.3333, 0.2244], ["Ga", 0.3333, 0.6667, 0.2244], ["Ga", 0.3333, 0.1667, 0.2244], ["Ga", 0.5, 0.5, 0.2244], ["Ga", 0.6667, 0.8333, 0.2244], ["Ga", 0.5, 0.0, 0.2244], ["Ga", 0.6667, 0.3333, 0.2244], ["Ga", 0.8333, 0.6667, 0.2244], ["Ga", 0.8333, 0.1667, 0.2244], ["N", 0.1667, 0.6667, 0.2382], ["N", 0.3333, 1.0, 0.2382], ["N", 0.1667, 0.1667, 0.2382], ["N", 0.3333, 0.5, 0.2382], ["N", 0.5, 0.8333, 0.2382], ["N", 0.5, 0.3333, 0.2382], ["N", 0.6667, 0.6667, 0.2382], ["N", 0.8333, 1.0, 0.2382], ["N", 0.6667, 0.1667, 0.2382], ["N", 0.8333, 0.5, 0.2382], ["N", 0.0, 0.8333, 0.2382], ["N", 1.0, 0.3333, 0.2382], ["H", 0.3333, 1.0, 0.2602], ["H", 0.1667, 0.1667, 0.2602], ["H", 0.3333, 0.5, 0.2602], ["H", 0.5, 0.8333, 0.2602], ["H", 0.6667, 0.6667, 0.2602], ["H", 0.6667, 0.1667, 0.2602], ["H", 0.8333, 0.5, 0.2602], ["H", 0.0, 0.8333, 0.2602], ["H", 1.0, 0.3333, 0.2602], ["Sc", 0.1755, 0.9988, 0.9355], ["Ga", 0.3426, 0.8308, 0.7323], ["O", 0.366, 0.4632, 0.7647], ["Sc", 0.3301, 0.492, 0.6727], ["O", 0.6309, 0.7759, 0.8022], ["O", 0.4696, 0.9285, 0.8015], ["Ga", 0.6398, 0.9245, 0.7314], ["Ga", 0.1041, 0.7793, 0.7659], ["O", 0.1985, 0.0207, 0.6908], ["O", 0.5022, 0.6298, 0.8589], ["O", 0.8315, 0.4477, 0.8058], ["O", 0.042, 0.364, 0.8088], ["O", 0.9683, 0.6378, 0.6932], ["Sc", 0.7907, 0.5463, 0.7297], ["Ga", 0.8461, 0.8248, 0.937], ["O", 0.1597, 0.8139, 0.9594], ["Ga", 0.1256, 0.626, 0.701], ["Sc", 0.8122, 0.138, 0.8798], ["O", 0.0093, 0.4871, 0.9615], ["O", 0.745, 0.1595, 0.7899], ["O", 0.1579, 0.6753, 0.7403], ["Ga", 0.31, 0.3245, 0.9403], ["Ga", 0.516, 0.3377, 0.6672], ["O", 0.8592, 0.1635, 0.6461], ["O", 0.3164, 0.3311, 0.8589], ["O", 0.3327, 0.3076, 0.6886], ["O", 0.1248, 0.4868, 0.8608], ["O", 0.6458, 0.324, 0.9611], ["O", 0.8471, 0.1711, 0.962], ["O", 0.289, 0.934, 0.7551], ["O", 0.5284, 0.2317, 0.7848], ["O", 0.4997, 0.8137, 0.9105], ["O", 0.4986, 0.4862, 0.6463], ["O", 0.492, 0.184, 0.6939], ["Ga", 0.0094, 0.6333, 0.9399], ["O", 0.1586, 0.681, 0.9134], ["Ga", 0.9891, 0.1649, 0.7278], ["O", 0.6836, 0.4921, 0.6892], ["O", 0.2031, 0.2362, 0.8017], ["O", 0.9951, 0.9671, 0.9606], ["Ga", 0.7225, 0.3087, 0.7812], ["O", 0.3394, 0.1672, 0.6443], ["Ga", 0.9293, 0.2027, 0.7879], ["O", 0.1707, 0.3281, 0.6452], ["Sc", 0.52, 0.6258, 0.7404], ["O", 0.8153, 0.2887, 0.8565], ["O", 0.058, 0.2928, 0.7579], ["Sc", 0.6811, 0.4973, 0.9378], ["Ga", 0.3199, 0.762, 0.8148], ["O", 0.5613, 0.348, 0.9074], ["O", 0.4988, 0.6158, 0.6968], ["O", 0.8024, 0.1013, 0.7217], ["O", 0.1637, 0.851, 0.6453], ["O", 0.3702, 0.4659, 0.9095], ["Ga", 0.013, 0.0477, 0.8959], ["O", 0.1473, 0.749, 0.8067], ["O", 0.554, 0.4849, 0.8077], ["Ga", 0.1672, 0.1689, 0.6652], ["Ga", 0.1606, 0.112, 0.7706], ["Ga", 0.5086, 0.7983, 0.8707], ["O", 0.6619, 0.9597, 0.856], ["O", 0.9371, 0.573, 0.8548], ["Ga", 0.4871, 0.4543, 0.8773], ["O", 0.1676, 0.3385, 0.961], ["O", 0.8343, 0.0012, 0.9097], ["Sc", 0.1728, 0.3639, 0.8834], ["Ga", 0.4603, 0.8285, 0.6679], ["O", 0.6789, 0.1491, 0.9092], ["Ga", 0.4606, 0.0456, 0.7739], ["Ga", 0.4976, 0.612, 0.818], ["Sc", 0.9991, 0.8253, 0.6719], ["O", 0.4869, 0.4818, 0.96], ["O", 0.6631, 0.3463, 0.6443], ["Ga", 0.0676, 0.8601, 0.8224], ["O", 0.1502, 0.482, 0.6895], ["Sc", 0.1369, 0.662, 0.8717], ["O", 0.3434, 0.9997, 0.9183], ["Ga", 0.3361, 0.171, 0.7129], ["Sc", 0.34, 0.8276, 0.9344], ["Sc", 0.5239, 0.1702, 0.9309], ["Sc", 0.8598, 0.8543, 0.7753], ["Ga", 0.2105, 0.4163, 0.7873], ["O", 0.5509, 0.0377, 0.7403], ["O", 0.8785, 0.0252, 0.7988], ["O", 0.4614, 0.9741, 0.646], ["O", 0.614, 0.9297, 0.6905], ["Sc", 0.6742, 0.9634, 0.8126], ["O", 0.8559, 0.5202, 0.9161], ["O", 0.611, 0.5022, 0.7479], ["O", 0.3067, 0.8094, 0.6923], ["O", 0.4587, 0.7693, 0.7422], ["Sc", 0.7599, 0.5632, 0.8248], ["O", 0.3648, 0.6646, 0.6468], ["Ga", 0.991, 0.3314, 0.6674], ["O", 0.1579, 0.9987, 0.848], ["O", 0.6833, 0.8365, 0.9597], ["Sc", 0.687, 0.2045, 0.7124], ["O", 0.861, 0.6675, 0.9602], ["O", 0.3235, 0.5963, 0.8073], ["O", 0.9976, 0.3015, 0.9072], ["O", 0.0119, 0.0306, 0.7456], ["O", 0.5195, 0.0015, 0.959], ["O", 0.7106, 0.8133, 0.7451], ["O", 0.0267, 0.1819, 0.689], ["O", 0.9787, 0.4749, 0.6441], ["Sc", 0.8157, 0.9938, 0.6725], ["Sc", 0.6686, 0.664, 0.6704], ["Ga", 0.4749, 0.3738, 0.7734], ["O", 0.3664, 0.6866, 0.9602], ["Ga", 0.001, 0.3254, 0.9456], ["O", 0.0003, 0.8828, 0.9093], ["O", 0.6548, 0.4851, 0.8614], ["O", 0.6849, 0.6714, 0.9202], ["O", 0.1824, 0.1754, 0.9141], ["O", 0.7589, 0.3575, 0.7429], ["Ga", 0.9574, 0.4297, 0.8345], ["Ga", 0.1849, 0.172, 0.8399], ["Ga", 0.8309, 0.4824, 0.6654], ["O", 0.3391, 0.7782, 0.8551], ["O", 0.6756, 0.8289, 0.6452], ["O", 0.8441, 0.3391, 0.6882], ["O", 0.0148, 0.0061, 0.6468], ["O", 0.8418, 0.6604, 0.6456], ["O", 0.9182, 0.7086, 0.7559], ["O", 0.3339, 0.1799, 0.959], ["Ga", 0.3209, 0.0001, 0.6631], ["O", 0.8358, 0.83, 0.6887], ["O", 0.0314, 0.1597, 0.8635], ["Sc", 0.6948, 0.011, 0.9375], ["Sc", 0.7607, 0.4078, 0.8822], ["Sc", 0.5055, 0.657, 0.9352], ["O", 0.3283, 0.2072, 0.7507], ["O", 0.0945, 0.9373, 0.7858], ["O", 0.8787, 0.7625, 0.8167]]}, "structure_after_r2scan": {"lattice_angstrom": [[9.567, 5.524, 0.0], [-9.567, 5.524, 0.0], [0.0, 0.0, 46.305]], "sites_fractional": [["Ga", 0.9987, 0.4998, 0.6052], ["Ga", 0.1654, 0.8353, 0.6058], ["Ga", 0.0009, 0.002, 0.6061], ["Ga", 0.1659, 0.3346, 0.605], ["Ga", 0.3372, 0.6697, 0.607], ["Ga", 0.3343, 0.1685, 0.6041], ["Ga", 0.4991, 0.4986, 0.6059], ["Ga", 0.6679, 0.8341, 0.605], ["Ga", 0.4972, 0.0007, 0.606], ["Ga", 0.6667, 0.3353, 0.6052], ["Ga", 0.8336, 0.6664, 0.6054], ["Ga", 0.8355, 0.1688, 0.6063], ["N", 0.169, 0.6687, 0.5932], ["N", 0.3326, 0.0009, 0.5914], ["N", 0.1667, 0.1679, 0.5919], ["N", 0.334, 0.5023, 0.5924], ["N", 0.501, 0.8362, 0.5923], ["N", 0.4999, 0.3345, 0.5912], ["N", 0.6656, 0.6652, 0.5921], ["N", 0.8349, 0.0016, 0.5919], ["N", 0.6661, 0.1665, 0.593], ["N", 0.8335, 0.5012, 0.5912], ["N", 0.9988, 0.8348, 0.5919], ["N", 0.0005, 0.3345, 0.5914], ["Ga", 0.1673, 0.667, 0.5505], ["Ga", 0.3333, 0.9999, 0.5496], ["Ga", 0.1663, 0.1666, 0.5498], ["Ga", 0.3336, 0.5006, 0.5501], ["Ga", 0.5, 0.8337, 0.5501], ["Ga", 0.5002, 0.3339, 0.5495], ["Ga", 0.6666, 0.6663, 0.55], ["Ga", 0.8339, 0.0005, 0.55], ["Ga", 0.6667, 0.1664, 0.5503], ["Ga", 0.8334, 0.5003, 0.5496], ["Ga", 0.9997, 0.8337, 0.55], ["Ga", 0.9999, 0.3333, 0.5497], ["N", 0.0, 0.5, 0.536], ["N", 0.1667, 0.8333, 0.536], ["N", 0.0, 0.0, 0.536], ["N", 0.1667, 0.3333, 0.536], ["N", 0.3333, 0.6667, 0.536], ["N", 0.3333, 0.1667, 0.536], ["N", 0.5, 0.5, 0.536], ["N", 0.6667, 0.8333, 0.536], ["N", 0.5, 0.0, 0.536], ["N", 0.6667, 0.3333, 0.536], ["N", 0.8333, 0.6667, 0.536], ["N", 0.8333, 0.1667, 0.536], ["Ga", 0.0, 0.5, 0.4938], ["Ga", 0.1667, 0.8333, 0.4938], ["Ga", 0.0, 0.0, 0.4938], ["Ga", 0.1667, 0.3333, 0.4938], ["Ga", 0.3333, 0.6667, 0.4938], ["Ga", 0.3333, 0.1667, 0.4938], ["Ga", 0.5, 0.5, 0.4938], ["Ga", 0.6667, 0.8333, 0.4938], ["Ga", 0.5, 0.0, 0.4938], ["Ga", 0.6667, 0.3333, 0.4938], ["Ga", 0.8333, 0.6667, 0.4938], ["Ga", 0.8333, 0.1667, 0.4938], ["N", 0.1667, 0.6667, 0.4799], ["N", 0.3333, 1.0, 0.4799], ["N", 0.1667, 0.1667, 0.4799], ["N", 0.3333, 0.5, 0.4799], ["N", 0.5, 0.8333, 0.4799], ["N", 0.5, 0.3333, 0.4799], ["N", 0.6667, 0.6667, 0.4799], ["N", 0.8333, 1.0, 0.4799], ["N", 0.6667, 0.1667, 0.4799], ["N", 0.8333, 0.5, 0.4799], ["N", 0.0, 0.8333, 0.4799], ["N", 1.0, 0.3333, 0.4799], ["Ga", 0.1667, 0.6667, 0.4377], ["Ga", 0.3333, 1.0, 0.4377], ["Ga", 0.1667, 0.1667, 0.4377], ["Ga", 0.3333, 0.5, 0.4377], ["Ga", 0.5, 0.8333, 0.4377], ["Ga", 0.5, 0.3333, 0.4377], ["Ga", 0.6667, 0.6667, 0.4377], ["Ga", 0.8333, 1.0, 0.4377], ["Ga", 0.6667, 0.1667, 0.4377], ["Ga", 0.8333, 0.5, 0.4377], ["Ga", 0.0, 0.8333, 0.4377], ["Ga", 1.0, 0.3333, 0.4377], ["N", 0.0, 0.5, 0.4238], ["N", 0.1667, 0.8333, 0.4238], ["N", 0.0, 0.0, 0.4238], ["N", 0.1667, 0.3333, 0.4238], ["N", 0.3333, 0.6667, 0.4238], ["N", 0.3333, 0.1667, 0.4238], ["N", 0.5, 0.5, 0.4238], ["N", 0.6667, 0.8333, 0.4238], ["N", 0.5, 0.0, 0.4238], ["N", 0.6667, 0.3333, 0.4238], ["N", 0.8333, 0.6667, 0.4238], ["N", 0.8333, 0.1667, 0.4238], ["Ga", 0.0, 0.5, 0.3816], ["Ga", 0.1667, 0.8333, 0.3816], ["Ga", 0.0, 0.0, 0.3816], ["Ga", 0.1667, 0.3333, 0.3816], ["Ga", 0.3333, 0.6667, 0.3816], ["Ga", 0.3333, 0.1667, 0.3816], ["Ga", 0.5, 0.5, 0.3816], ["Ga", 0.6667, 0.8333, 0.3816], ["Ga", 0.5, 0.0, 0.3816], ["Ga", 0.6667, 0.3333, 0.3816], ["Ga", 0.8333, 0.6667, 0.3816], ["Ga", 0.8333, 0.1667, 0.3816], ["N", 0.1667, 0.6667, 0.3678], ["N", 0.3333, 1.0, 0.3678], ["N", 0.1667, 0.1667, 0.3678], ["N", 0.3333, 0.5, 0.3678], ["N", 0.5, 0.8333, 0.3678], ["N", 0.5, 0.3333, 0.3678], ["N", 0.6667, 0.6667, 0.3678], ["N", 0.8333, 1.0, 0.3678], ["N", 0.6667, 0.1667, 0.3678], ["N", 0.8333, 0.5, 0.3678], ["N", 0.0, 0.8333, 0.3678], ["N", 1.0, 0.3333, 0.3678], ["H", 0.3333, 1.0, 0.3457], ["H", 0.1667, 0.1667, 0.3457], ["H", 0.3333, 0.5, 0.3457], ["H", 0.5, 0.8333, 0.3457], ["H", 0.6667, 0.6667, 0.3457], ["H", 0.6667, 0.1667, 0.3457], ["H", 0.8333, 0.5, 0.3457], ["H", 0.0, 0.8333, 0.3457], ["H", 1.0, 0.3333, 0.3457], ["Ga", 0.0004, 0.4986, 0.0017], ["Ga", 0.164, 0.8309, 0.9999], ["Ga", 0.9968, 0.9963, 0.9995], ["Ga", 0.1667, 0.3334, 0.0009], ["Ga", 0.3351, 0.6672, 0.9994], ["Ga", 0.3337, 0.1695, 0.9993], ["Ga", 0.4963, 0.4955, 0.9999], ["Ga", 0.6672, 0.8328, 0.0], ["Ga", 0.5019, 0.9993, 0.9996], ["Ga", 0.6647, 0.3305, 0.0007], ["Ga", 0.838, 0.6676, 0.0006], ["Ga", 0.833, 0.1654, 0.002], ["N", 0.1683, 0.6666, 0.0138], ["N", 0.3334, 0.0005, 0.0123], ["N", 0.1648, 0.1648, 0.0133], ["N", 0.3332, 0.5002, 0.0139], ["N", 0.5015, 0.8336, 0.0141], ["N", 0.4978, 0.3322, 0.0145], ["N", 0.6664, 0.6638, 0.0128], ["N", 0.8328, 0.9981, 0.0143], ["N", 0.6659, 0.1652, 0.0144], ["N", 0.833, 0.4985, 0.0141], ["N", 0.0011, 0.8329, 0.0148], ["N", 0.0006, 0.3325, 0.0147], ["Ga", 0.1675, 0.6671, 0.0559], ["Ga", 0.3335, 0.0003, 0.0553], ["Ga", 0.1664, 0.1661, 0.0557], ["Ga", 0.3335, 0.5005, 0.056], ["Ga", 0.5003, 0.8336, 0.0559], ["Ga", 0.4994, 0.3332, 0.0562], ["Ga", 0.6665, 0.6662, 0.0556], ["Ga", 0.8334, 0.9994, 0.0562], ["Ga", 0.6661, 0.1663, 0.0562], ["Ga", 0.833, 0.4998, 0.0561], ["Ga", 0.0004, 0.8335, 0.0563], ["Ga", 0.0004, 0.3333, 0.0566], ["N", 0.0, 0.5, 0.0699], ["N", 0.1667, 0.8333, 0.0699], ["N", 0.0, 0.0, 0.0699], ["N", 0.1667, 0.3333, 0.0699], ["N", 0.3333, 0.6667, 0.0699], ["N", 0.3333, 0.1667, 0.0699], ["N", 0.5, 0.5, 0.0699], ["N", 0.6667, 0.8333, 0.0699], ["N", 0.5, 0.0, 0.0699], ["N", 0.6667, 0.3333, 0.0699], ["N", 0.8333, 0.6667, 0.0699], ["N", 0.8333, 0.1667, 0.0699], ["Ga", 0.0, 0.5, 0.1122], ["Ga", 0.1667, 0.8333, 0.1122], ["Ga", 0.0, 0.0, 0.1122], ["Ga", 0.1667, 0.3333, 0.1122], ["Ga", 0.3333, 0.6667, 0.1122], ["Ga", 0.3333, 0.1667, 0.1122], ["Ga", 0.5, 0.5, 0.1122], ["Ga", 0.6667, 0.8333, 0.1122], ["Ga", 0.5, 0.0, 0.1122], ["Ga", 0.6667, 0.3333, 0.1122], ["Ga", 0.8333, 0.6667, 0.1122], ["Ga", 0.8333, 0.1667, 0.1122], ["N", 0.1667, 0.6667, 0.126], ["N", 0.3333, 1.0, 0.126], ["N", 0.1667, 0.1667, 0.126], ["N", 0.3333, 0.5, 0.126], ["N", 0.5, 0.8333, 0.126], ["N", 0.5, 0.3333, 0.126], ["N", 0.6667, 0.6667, 0.126], ["N", 0.8333, 1.0, 0.126], ["N", 0.6667, 0.1667, 0.126], ["N", 0.8333, 0.5, 0.126], ["N", 0.0, 0.8333, 0.126], ["N", 1.0, 0.3333, 0.126], ["Ga", 0.1667, 0.6667, 0.1683], ["Ga", 0.3333, 1.0, 0.1683], ["Ga", 0.1667, 0.1667, 0.1683], ["Ga", 0.3333, 0.5, 0.1683], ["Ga", 0.5, 0.8333, 0.1683], ["Ga", 0.5, 0.3333, 0.1683], ["Ga", 0.6667, 0.6667, 0.1683], ["Ga", 0.8333, 1.0, 0.1683], ["Ga", 0.6667, 0.1667, 0.1683], ["Ga", 0.8333, 0.5, 0.1683], ["Ga", 0.0, 0.8333, 0.1683], ["Ga", 1.0, 0.3333, 0.1683], ["N", 0.0, 0.5, 0.1821], ["N", 0.1667, 0.8333, 0.1821], ["N", 0.0, 0.0, 0.1821], ["N", 0.1667, 0.3333, 0.1821], ["N", 0.3333, 0.6667, 0.1821], ["N", 0.3333, 0.1667, 0.1821], ["N", 0.5, 0.5, 0.1821], ["N", 0.6667, 0.8333, 0.1821], ["N", 0.5, 0.0, 0.1821], ["N", 0.6667, 0.3333, 0.1821], ["N", 0.8333, 0.6667, 0.1821], ["N", 0.8333, 0.1667, 0.1821], ["Ga", 0.0, 0.5, 0.2244], ["Ga", 0.1667, 0.8333, 0.2244], ["Ga", 0.0, 0.0, 0.2244], ["Ga", 0.1667, 0.3333, 0.2244], ["Ga", 0.3333, 0.6667, 0.2244], ["Ga", 0.3333, 0.1667, 0.2244], ["Ga", 0.5, 0.5, 0.2244], ["Ga", 0.6667, 0.8333, 0.2244], ["Ga", 0.5, 0.0, 0.2244], ["Ga", 0.6667, 0.3333, 0.2244], ["Ga", 0.8333, 0.6667, 0.2244], ["Ga", 0.8333, 0.1667, 0.2244], ["N", 0.1667, 0.6667, 0.2382], ["N", 0.3333, 1.0, 0.2382], ["N", 0.1667, 0.1667, 0.2382], ["N", 0.3333, 0.5, 0.2382], ["N", 0.5, 0.8333, 0.2382], ["N", 0.5, 0.3333, 0.2382], ["N", 0.6667, 0.6667, 0.2382], ["N", 0.8333, 1.0, 0.2382], ["N", 0.6667, 0.1667, 0.2382], ["N", 0.8333, 0.5, 0.2382], ["N", 0.0, 0.8333, 0.2382], ["N", 1.0, 0.3333, 0.2382], ["H", 0.3333, 1.0, 0.2602], ["H", 0.1667, 0.1667, 0.2602], ["H", 0.3333, 0.5, 0.2602], ["H", 0.5, 0.8333, 0.2602], ["H", 0.6667, 0.6667, 0.2602], ["H", 0.6667, 0.1667, 0.2602], ["H", 0.8333, 0.5, 0.2602], ["H", 0.0, 0.8333, 0.2602], ["H", 1.0, 0.3333, 0.2602], ["Sc", 0.1682, 0.0008, 0.9352], ["Ga", 0.3401, 0.8496, 0.7324], ["O", 0.3572, 0.4778, 0.7658], ["Sc", 0.3252, 0.4981, 0.6729], ["O", 0.6146, 0.7871, 0.7995], ["O", 0.4545, 0.9385, 0.8014], ["Ga", 0.634, 0.9356, 0.7313], ["Ga", 0.0967, 0.792, 0.7659], ["O", 0.1932, 0.0268, 0.6907], ["O", 0.4871, 0.6452, 0.8564], ["O", 0.8134, 0.459, 0.8067], ["O", 0.0244, 0.3755, 0.8083], ["O", 0.9653, 0.6436, 0.6933], ["Sc", 0.783, 0.5584, 0.7301], ["Ga", 0.8394, 0.8243, 0.9371], ["O", 0.1537, 0.8164, 0.9596], ["Ga", 0.1232, 0.6338, 0.702], ["Sc", 0.7987, 0.1423, 0.8799], ["O", 0.0023, 0.4887, 0.9616], ["O", 0.7294, 0.171, 0.7902], ["O", 0.1553, 0.6898, 0.7405], ["Ga", 0.3016, 0.3252, 0.9391], ["Ga", 0.5115, 0.3413, 0.6668], ["O", 0.8548, 0.1682, 0.6456], ["O", 0.2963, 0.344, 0.8568], ["O", 0.3211, 0.3121, 0.6888], ["O", 0.1063, 0.4954, 0.8609], ["O", 0.6416, 0.3253, 0.962], ["O", 0.8417, 0.1714, 0.9622], ["O", 0.2778, 0.9477, 0.755], ["O", 0.5151, 0.2433, 0.7845], ["O", 0.4877, 0.813, 0.9101], ["O", 0.4949, 0.4897, 0.6464], ["O", 0.4864, 0.1945, 0.6945], ["Ga", 0.9998, 0.6334, 0.9399], ["O", 0.1483, 0.6842, 0.9134], ["Ga", 0.9782, 0.1764, 0.728], ["O", 0.6794, 0.498, 0.6894], ["O", 0.1854, 0.2457, 0.8011], ["O", 0.9877, 0.9674, 0.9606], ["Ga", 0.7089, 0.3214, 0.7819], ["O", 0.3395, 0.1729, 0.6445], ["Ga", 0.9142, 0.2146, 0.7871], ["O", 0.1655, 0.3329, 0.6452], ["Sc", 0.5134, 0.6382, 0.7405], ["O", 0.8023, 0.2978, 0.8573], ["O", 0.048, 0.3071, 0.7577], ["Sc", 0.6718, 0.4953, 0.9382], ["Ga", 0.3041, 0.7731, 0.8151], ["O", 0.5637, 0.3428, 0.909], ["O", 0.4943, 0.6231, 0.6966], ["O", 0.7913, 0.1186, 0.7272], ["O", 0.1607, 0.8586, 0.645], ["O", 0.362, 0.4708, 0.9082], ["Ga", 0.0031, 0.0509, 0.8953], ["O", 0.1327, 0.7604, 0.8067], ["O", 0.5417, 0.4974, 0.8078], ["Ga", 0.1596, 0.1748, 0.6658], ["Ga", 0.1503, 0.1233, 0.7702], ["Ga", 0.4928, 0.8103, 0.8702], ["O", 0.6465, 0.968, 0.8551], ["O", 0.9203, 0.5853, 0.8547], ["Ga", 0.4657, 0.4757, 0.8732], ["O", 0.1614, 0.3404, 0.9604], ["O", 0.8253, 0.0049, 0.9088], ["Sc", 0.1548, 0.3716, 0.8831], ["Ga", 0.4587, 0.8364, 0.6686], ["O", 0.6677, 0.1431, 0.9099], ["Ga", 0.4492, 0.0579, 0.774], ["Ga", 0.4811, 0.6241, 0.8151], ["Sc", 0.9963, 0.829, 0.672], ["O", 0.478, 0.4814, 0.9593], ["O", 0.6611, 0.3532, 0.6443], ["Ga", 0.0512, 0.8697, 0.8221], ["O", 0.1465, 0.4899, 0.6898], ["Sc", 0.119, 0.6711, 0.872], ["O", 0.3353, 0.9997, 0.9186], ["Ga", 0.3284, 0.1783, 0.7132], ["Sc", 0.3309, 0.8279, 0.9347], ["Sc", 0.5181, 0.1691, 0.9318], ["Sc", 0.851, 0.8664, 0.7743], ["Ga", 0.1945, 0.4268, 0.787], ["O", 0.5333, 0.0438, 0.7394], ["O", 0.8634, 0.0359, 0.7972], ["O", 0.4592, 0.9798, 0.6461], ["O", 0.6175, 0.9392, 0.6901], ["Sc", 0.6598, 0.9734, 0.8116], ["O", 0.848, 0.524, 0.9157], ["O", 0.6031, 0.5146, 0.7483], ["O", 0.304, 0.8211, 0.6921], ["O", 0.4525, 0.7812, 0.7413], ["Sc", 0.7456, 0.5765, 0.8264], ["O", 0.3663, 0.6729, 0.647], ["Ga", 0.9845, 0.336, 0.6676], ["O", 0.1393, 0.0084, 0.8479], ["O", 0.677, 0.8369, 0.9597], ["Sc", 0.6817, 0.2176, 0.7137], ["O", 0.8552, 0.668, 0.9603], ["O", 0.3055, 0.6079, 0.8064], ["O", 0.9848, 0.3056, 0.9075], ["O", 0.0043, 0.0426, 0.7448], ["O", 0.5126, 0.0002, 0.9593], ["O", 0.7056, 0.8228, 0.7435], ["O", 0.0133, 0.1861, 0.689], ["O", 0.9737, 0.478, 0.6442], ["Sc", 0.8138, 0.9951, 0.6704], ["Sc", 0.6639, 0.6677, 0.6704], ["Ga", 0.4643, 0.3863, 0.7735], ["O", 0.3602, 0.6873, 0.9602], ["Ga", 0.9935, 0.327, 0.9458], ["O", 0.9919, 0.8867, 0.9089], ["O", 0.6335, 0.4936, 0.8627], ["O", 0.6779, 0.6729, 0.9205], ["O", 0.1737, 0.1772, 0.9135], ["O", 0.75, 0.3706, 0.7436], ["Ga", 0.9402, 0.4395, 0.8347], ["Ga", 0.1654, 0.1807, 0.8391], ["Ga", 0.8279, 0.4883, 0.6658], ["O", 0.3223, 0.7887, 0.8553], ["O", 0.6758, 0.8322, 0.6444], ["O", 0.8392, 0.3443, 0.6886], ["O", 0.0107, 0.0122, 0.6468], ["O", 0.8394, 0.6644, 0.6456], ["O", 0.9125, 0.7217, 0.7553], ["O", 0.3254, 0.1813, 0.9587], ["Ga", 0.3172, 0.0044, 0.6636], ["O", 0.8328, 0.8336, 0.6882], ["O", 0.0164, 0.1671, 0.8637], ["Sc", 0.6897, 0.0118, 0.9378], ["Sc", 0.7412, 0.4121, 0.8826], ["Sc", 0.4988, 0.6591, 0.9349], ["O", 0.3179, 0.2214, 0.7504], ["O", 0.0826, 0.9495, 0.7858], ["O", 0.8627, 0.7737, 0.8159]]}, "definitions": "The barrier for holes is the channel's valence edge less the insulator's, and that for electrons is the insulator's conduction edge less the channel's. By our own rule, the glass's valence edge passes over one filled level for every 20 anions, which in oxides usually puts it 0.2 to 0.7 eV under the highest, and with nitrogen can put it further. Its conduction edge passes over up to as many empty levels that are spread over fewer than ten atoms.", "run_times": ["r²SCAN and HSE06 on the channel's crystal (4 atoms): 11 s on 16 vCPUs (Intel Xeon).", "melt, quench and vibrations of the glass with PET-MAD, 6 runs (120 atoms): 2,672 to 3,173 s each on 4 vCPUs (AMD EPYC).", "r²SCAN relaxation of the glass in the DFT code, 6 runs (120 atoms): 121 to 399 s each on 16 vCPUs (AMD EPYC, Intel Xeon).", "levels of the glass in the DFT code, once with HSE06 and twice with dielectric-dependent PBE0, 6 runs (120 atoms): 369 to 924 s each on 16 vCPUs (AMD EPYC, Intel Xeon).", "melt and quench of the insulator on the channel with PET-MAD, 10 runs (302 atoms): 1,100 to 2,052 s each on 16 vCPUs (AMD EPYC, Intel Xeon).", "r²SCAN relaxation of the stack in the DFT code, 10 runs (392 atoms): 289 to 1,591 s each on 16 vCPUs (AMD EPYC, Intel Xeon)."]}